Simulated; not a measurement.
{"formula": "CeAl2", "space_group": "Fd-3m", "property": "the elastic constants, and the bulk, shear and Young's moduli", "method": {"name": "small strains, starting from the crystal as relaxed in MS2", "program": "VASP 6.6.1", "run_in": "MS2", "as_run": ["VASP strained the relaxed crystal, in MS2."], "in_general": "The cell is strained slightly along each independent direction, its atoms are relaxed, and the elastic constants are read from the stresses, in the ground state's own method and magnetic order. The moduli are Hill's means for a dense polycrystal at 0 K. They say how a perfect crystal gives at first, and nothing of when it yields or breaks. Our DFT code, VASP or ABINIT gives the forces and stresses, and our own scripts fit the constants to them. Outside our DFT code they also relax the atoms, and they correct VASP's stress for its cutoff."}, "notes": ["VASP strained the relaxed crystal, in MS2."], "caution": "Some of these results are doubtful; see the notes after them.", "structure": {"origin_choice": 2, "cell": {"a": 7.937}, "sites": [["Ce", "8a", 0.125, 0.125, 0.125], ["Al", "16d", 0.5, 0.5, 0.5]], "relaxed_in": "MS2", "starting_structure": "a measured one from the Crystallography Open Database"}, "values": {"bulk_modulus_in_GPa": null, "shear_modulus_in_GPa": null, "Young's_modulus_in_GPa": null}, "notes_on_the_results": {"notes": ["Stiffness: no reliable result. The energy jumps in a strained cell, as it does where the electrons end in another state, so the stresses give no reliable elastic constants.", "A linear fit to the stresses all the same gives, in GPa, C₁₁ = 117, C₁₂ = 16.2, C₄₄ = 46.0 (atoms relaxed under strains of about 2%, averaged over magnetic domains). Hill's mean of those gives a bulk modulus of 49.9 GPa and a shear modulus of 47.8 GPa. These numbers may be far off, and don't count as results."]}, "run_times": {"this_calculation": ["The learned potential PET-OMat, finite-difference Hessian to precondition DFT's relaxation, 5 runs (12 atoms): 10 s each on 4 vCPUs (AMD EPYC), summing to 50 s.", "VASP, MS2 relaxation in a fixed cell for the elastic constants, 5 runs (12 atoms, 10×10×10 k-mesh, spin-polarised): from 18 min (2 steps) to 5.0 h (4 steps) on 32 vCPUs (AMD EPYC), summing to 12 h.", "Together these used 397 vCPU-hours."]}}